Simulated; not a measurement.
{"formula": "NiSiAsO", "space_group": "P4/nmm", "property": "electric field gradients and quadrupole couplings", "method": {"name": "r²SCAN", "program": "our DFT code", "known_error": "In our tests on 74 crystals, 83 quadrupole couplings of various elements lay typically 10% from the measured ones, and within 25% four times in five, though small ones can be far off."}, "notes": ["The gradients are for atoms at rest. Vzz is the tensor's principal value of largest size. A coupling is the size of eQVzz/h, for the isotope's tabulated quadrupole moment Q (Stone, IAEA, INDC(NDS)-0833, 2021).", "The gradient at Ni is less sure than the known error says. In our repeats of gradients over 0.3 × 10²¹ V/m² that passed our other checks, our DFT code's and VASP's sizes differed by over a quarter at 17 of 48 sites of Ni and 12 of 44 of Ir, against 4% of all others."], "caution": "Some of these results are doubtful; see the notes after them.", "values": {"sites": {"Ni": {"Vzz_1e21_V_per_m2": 1.58, "asymmetry": 0.0, "isotope": "61Ni", "quadrupole_coupling_size_MHz": 6.17, "highest_NQR_line_MHz": 3.09}, "Si": {"Vzz_1e21_V_per_m2": -5.34, "asymmetry": 0.0}, "As": {"Vzz_1e21_V_per_m2": -12.8, "asymmetry": 0.0, "Vzz_axis": "along c", "isotope": "75As", "quadrupole_coupling_size_MHz": 96.4, "highest_NQR_line_MHz": 48.2}, "O": {"Vzz_1e21_V_per_m2": -0.17, "asymmetry": 0.0, "isotope": "17O", "quadrupole_coupling_size_MHz": 0.103, "highest_NQR_line_MHz": 0.031}}}, "structure": {"origin_choice": 2, "cell": {"a": 3.392, "c": 9.514}, "sites": [["Ni", "2a", 0.75, 0.25, 0], ["Si", "2c", 0.25, 0.25, 0.3964], ["As", "2c", 0.25, 0.25, 0.8298], ["O", "2b", 0.75, 0.25, 0.5]], "relaxed_in": "r²SCAN", "starting_structure": "a calculated one from the Open Quantum Materials Database"}, "ground_state": {"method": "r²SCAN", "program": "our DFT code", "energy_above_hull_meV_per_atom": 782, "magnetic_order": "none"}, "notes_on_the_results": {"notes": ["By Löwdin's projections, As's p orbital along the axis of Vzz holds 1.32 electrons, and the two across it 1.12 each on average. These counts move charge from anions to cations, so they compare only between sites with like neighbours, and to about 0.03 electron. In our tests an imbalance of under 0.2 electron followed the gradient poorly.", "At Ni, Si and O, a coarser mesh of k-points may change the gradient by up to a quarter, or by 0.04 × 10²¹ V/m² where it is small."]}, "run_times": {"this_property": ["Our DFT code, r²SCAN single point with electric field gradients (8 atoms, 3,468 k-points): 21 s on 16 vCPUs (Intel Xeon).", "Our DFT code, r²SCAN single point with electric field gradients (8 atoms, 1,690 k-points): 32 s on 4 vCPUs (Intel Xeon).", "Our DFT code, r²SCAN single point (8 atoms, 864 k-points): 23 s on 4 vCPUs (Intel Xeon).", "Together these used 9.3 vCPU-minutes."]}}